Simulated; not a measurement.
{"formula": "La3MoO7", "space_group": "Cmcm", "property": "surface energy and band edges", "of": {"face": "(0 1 1)", "termination": "O, with 2 O at 0.29 Å beneath it as cut"}, "method": {"name": "r²SCAN+U (U = 2.7 eV on Mo) on a slab", "program": "dft"}, "notes": ["The cut breaks 11.5 La–O (2.41 to 2.52 Å) and 1.9 Mo–O (2.06 Å) bonds per nm², for the two new faces together.", "In the slab, the orbitals that have a U started from the crystal's own filling. The free atoms were slightly shaken. The outer ions' other fillings weren't searched, and one may lie lower.", "The slab is bare and stoichiometric. A learned potential (PET-OMat) chose its cut and starting positions, from which r²SCAN+U relaxed it, with its middle held.", "The remaining notes are on the crystal's structure and ground state.", "The gap in r²SCAN+U may be too narrow, but a U on Mo or W can also open a gap in a crystal that is really a metal.", "r²SCAN+U can choose the wrong magnetic order, or give one to a crystal that really has none.", "A U can give moments to a compound with one d electron that really has none, as it does the metal SrVO₃, and VO₂, whose ions really pair."], "caution": "Some of these results are doubtful; see the notes after them.", "structure": {"cell": {"a": 7.719, "b": 10.992, "c": 7.814}, "sites": [["La", "4a", 0, 0, 0], ["La", "8g", 0.2332, 0.2674, 0.25], ["Mo", "4b", 0, 0.5, 0], ["O", "4c", 0, 0.133, 0.25], ["O", "4c", 0, 0.4411, 0.25], ["O", "4c", 0, 0.871, 0.25], ["O", "16h", 0.189, 0.3812, 0.527]], "relaxed_in": "r²SCAN+U (U = 2.7 eV on Mo)", "starting_structure": "a calculated one from the Alexandria database", "slab": {"atoms": 88, "thickness_A": 12.7, "surface_cell": {"a": 7.72, "b": 13.49, "gamma": 90.0}}}, "values": {"surface_energy_J_per_m2": null, "ionisation_energy_eV": null, "electron_affinity_eV": null}, "ground_state": {"method": "r²SCAN+U", "program": "dft", "energy_above_hull_meV_per_atom": 19, "magnetic_order": "antiferromagnetic"}, "notes_on_the_results": {"notes": ["The slab, or the cell that it's set against, may not have kept the crystal's state of spins and orbitals. So its figures are unreliable, and none is given as a value.", "The remaining notes are on the crystal's structure and ground state.", "The crystal lies 19 meV per atom above another structure of this formula, one from the Materials Project in space group P2_12_12_1."], "on_the_method": {"known_error": "None applies, since it gives no value."}}, "run_times": {"this_property": ["The learned potential PET-OMat, first guess at the structure, which DFT may not use (44 atoms): 10 s on 4 vCPUs (Intel Xeon).", "The learned potential PET-OMat, screening and relaxations of candidate slabs, 4 runs: from 2.5 min (at most 96 atoms, 1 face) to 15 min (at most 200 atoms, 8 faces) on 16 vCPUs, summing to 30 min.", "r²SCAN+U relaxation in a fixed cell, 7 runs (spin-polarised): from 99 s (44 atoms, 24 k-points, 11 steps) to 60 min (132 atoms, 6 k-points, cell with vacuum, 18 steps) on 16 vCPUs, summing to 92 min.", "r²SCAN+U single point, 10 runs (spin-polarised): from 10 s (44 atoms, 24 k-points) to 6.3 min (132 atoms, 6 k-points, cell with vacuum) on 16 vCPUs, summing to 21 min.", "r²SCAN+U single point with band energies, 2 runs (spin-polarised): 20 s (44 atoms, 18 k-points, bands at 1 k-point) and 9.4 min (132 atoms, 12 k-points, bands at 17 k-points, cell with vacuum) on 16 vCPUs.", "HSE06 single point with band energies, 2 runs (44 atoms, 18 k-points, bands at 2 k-points, spin-polarised): 87 to 94 s each on 32 vCPUs.", "PBEsol+U single point, 2 runs (44 atoms, 4 k-points, spin-polarised): 20 to 21 s each on 4 vCPUs (AMD EPYC).", "PBEsol+U search for the lowest filling of the orbitals (44 atoms, 4 k-points, spin-polarised, light settings): 5.5 min on 4 vCPUs (AMD EPYC).", "HSE06 single point (88 atoms, 6 k-points, spin-polarised, cell with vacuum): 6.1 h on 32 vCPUs (Intel Xeon).", "Together these used 239 vCPU-hours.", "These runs were for 3 cuts of its faces together."]}}